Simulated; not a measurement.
{"formula": "La4Ti5O2S12", "space_group": "Amm2", "property": "effective masses", "method": {"name": "r²SCAN without spin–orbit coupling or phonons, as the bare bands' conductivity masses, averaged over each edge's carriers at 300 K", "program": "The DFT code and BoltzTraP2 26.3.1"}, "notes": ["A carrier's mass is the harmonic mean over directions.", "The distance to the next band is the least at one k-point, among the states within 0.1 eV of the edge.", "A density-of-states mass is that of one band with both spins which would hold as many carriers.", "The moments are held in their order, which a real crystal may have lost at 300 K. Another order, even of nearly the same energy, can halve or double a heavy mass.", "Coordinates of k are in the reciprocal axes of the conventional cell.", "The remaining notes are on the crystal's structure and ground state.", "r²SCAN can choose the wrong magnetic order, or give one to a crystal that really has none."], "caution": "Some of these results are doubtful; see the notes after them.", "values": {"electron_mass_mₑ": 3.7, "electron_masses_by_direction_mₑ": {"along a": 2.0, "along b": 4.0, "along c": 16}, "electron_density_of_states_mass_mₑ": 2.0, "effective_density_of_conduction_states_at_300_K_per_cm3": 7e+19, "conduction_bottom_at": "zone-boundary point k = (0.5, 0, 1)", "distance_to_the_next_conduction_band_of_its_spin_eV": 0.1, "distance_to_the_conduction_bottom_of_the_other_spin_eV": 0.33, "hole_mass_mₑ": 2.2, "hole_masses_by_direction_mₑ": {"along a": 1.6, "along b": 2.5, "along c": 2.7}, "hole_density_of_states_mass_mₑ": 1.6, "effective_density_of_valence_states_at_300_K_per_cm3": 5e+19, "valence_top_at": "zone-boundary point k = (0.5, 0, 0)", "distance_to_the_next_valence_band_of_its_spin_eV": 0.04, "distance_to_the_valence_top_of_the_other_spin_eV": 0.05}, "structure": {"cell": {"a": 8.514, "b": 14.59, "c": 14.628}, "sites": [["La", "4c", 0.2592, 0, 0], ["La", "4c", 0.2667, 0, 0.4214], ["La", "8f", 0.2643, 0.2082, 0.2155], ["Ti", "2a", 0, 0, 0.2267], ["Ti", "2a", 0, 0, 0.7199], ["Ti", "4d", 0, 0.1804, 0.5409], ["Ti", "4e", 0.5, 0.1017, 0.611], ["Ti", "4e", 0.5, 0.1034, 0.8152], ["Ti", "4e", 0.5, 0.2471, 0.962], ["O", "2b", 0.5, 0, 0.5235], ["O", "2b", 0.5, 0, 0.8993], ["O", "4e", 0.5, 0.1889, 0.7114], ["S", "2a", 0, 0, 0.5479], ["S", "2a", 0, 0, 0.8739], ["S", "4c", 0.27, 0, 0.2116], ["S", "4c", 0.318, 0, 0.7102], ["S", "4d", 0, 0.1276, 0.3484], ["S", "4d", 0, 0.1378, 0.087], ["S", "4d", 0, 0.1649, 0.7013], ["S", "4e", 0.5, 0.131, 0.0806], ["S", "4e", 0.5, 0.1312, 0.3448], ["S", "8f", 0.2823, 0.1708, 0.882], ["S", "8f", 0.2851, 0.1736, 0.5375]], "relaxed_in": "r²SCAN", "starting_structure": "a calculated one from the Materials Project"}, "ground_state": {"method": "r²SCAN", "program": "dft", "energy_above_hull_meV_per_atom": 18, "magnetic_order": "ferromagnetic"}, "notes_on_the_results": {"notes": ["The gap of these bands, 0.15 eV, is well under HSE06's, 1.06, but HSE06 can overstate the gaps of such compounds, so either may be the nearer.", "The real crystal may be a metal, without these band edges.", "The remaining notes are on the crystal's structure and ground state.", "The crystal's relaxation began in space group Pm with 46 atoms in the primitive cell, and ended within 0.03 Å of the higher symmetry of space group Amm2.", "Without a U, the gap in r²SCAN of a compound with moments on an open d shell can be several times too narrow."], "on_the_method": {"known_error": "We have no test on magnets or on bands as narrow as its electrons', whose masses depend strongly on the functional, and whose real carriers often hop as small polarons."}}, "run_times": {"this_property": ["r²SCAN single point with band energies, 7 runs (46 atoms, 48 k-points, spin-polarised): from 2.1 min (bands at 20 k-points) to 9.1 min (bands at 160 k-points) on 16 vCPUs (AMD EPYC), summing to 51 min.", "BoltzTraP2, band interpolation and Boltzmann transport (46 atoms, 15 bands, 391 irreducible k-points): 4 s on 4 vCPUs (AMD EPYC).", "Together these used 14 vCPU-hours."]}}